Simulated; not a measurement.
{"formula": "La6Sn2TeSe3", "space_group": "C2/m", "property": "electric field gradients and quadrupole couplings", "method": {"name": "r²SCAN+rVV10", "program": "dft", "known_error": "In our tests on 74 crystals, 83 quadrupole couplings of various elements lay typically 10% from the measured ones, and within 25% four times in five, though small ones can be far off."}, "notes": ["The gradients are for atoms at rest. Vzz is the tensor's principal value of largest size. A coupling is the size of eQVzz/h, for the isotope's tabulated quadrupole moment Q (Stone, IAEA, INDC(NDS)-0833, 2021). A site's number counts its element's sites in the structure's order.", "Spin–orbit coupling is left out, which can move the gradients at and beside Sn and Te. In our tests it moved some heavy elements' by next to nothing, and Bi's in Bi₂Se₃ by over half."], "caution": "Some of these results are doubtful; see the notes after them.", "structure": {"cell": {"a": 19.431, "b": 4.489, "c": 8.914, "beta": 102.59}, "sites": [["La", "4i", 0.1655, 0, 0.5869], ["La", "4i", 0.1708, 0, 0.0827], ["La", "4i", 0.4995, 0, 0.2624], ["Sn", "4i", 0.3346, 0, 0.6691], ["Te", "2a", 0, 0, 0], ["Se", "2c", 0, 0, 0.5], ["Se", "4i", 0.3347, 0, 0.1655]], "relaxed_in": "r²SCAN+rVV10", "starting_structure": "a calculated one from the Alexandria database"}, "values": {"sites": {"La1": {"Vzz_1e21_V_per_m2": 1.8, "asymmetry": 0.14, "Vzz_axis": "at 54° to its shortest bond (to Se)", "isotope": "139La", "quadrupole_coupling_size_MHz": 8.97, "highest_NQR_line_MHz": 1.92}, "La2": {"Vzz_1e21_V_per_m2": 4.85, "asymmetry": 0.37, "Vzz_axis": "along its bonds to Se and Te", "isotope": "139La", "quadrupole_coupling_size_MHz": 24.2, "highest_NQR_line_MHz": 5.1}, "La3": {"Vzz_1e21_V_per_m2": -4.76, "asymmetry": 0.14, "Vzz_axis": "along its bonds to Se and Sn", "isotope": "139La", "quadrupole_coupling_size_MHz": 23.7, "highest_NQR_line_MHz": 5.07}, "Sn": {"Vzz_1e21_V_per_m2": null}, "Te": {"Vzz_1e21_V_per_m2": -3.86, "asymmetry": 0.9}, "Se1": {"Vzz_1e21_V_per_m2": -2.79, "asymmetry": 0.62}, "Se2": {"Vzz_1e21_V_per_m2": -2.61, "asymmetry": 0.32}}}, "ground_state": {"method": "r²SCAN+rVV10", "program": "dft", "energy_above_hull_meV_per_atom": 23, "magnetic_order": "none"}, "notes_on_the_results": {"notes": ["In 10²¹ V/m², Vzz comes out as −0.57 (asymmetry 0.65) at Sn. That isn't given as a value, since it changes much with the k-points.", "At Te, Se1 and Se2, a coarser mesh of k-points may change the gradient by up to a quarter, or by 0.04 × 10²¹ V/m² where it is small.", "Where the asymmetry is near 1, Vzz's sign and axis say little."]}, "run_times": {"this_property": ["r²SCAN+rVV10 single point with electric field gradients, 2 runs (12 atoms): 21 s (270 k-points) and 51 s (588 k-points) on 16 vCPUs (AMD EPYC)."]}}